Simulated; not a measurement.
{"title": "On bare Cr₂O₃(01-12), BCl₃ converts the oxide: one Cr atom leaves with Cl ligands, and the rest of the reagent stays", "sort": "conversion", "process": "A model of a step in thermal atomic layer etching. Materials and reagents are varied systematically, so this pair needn't be a known or workable etch.", "surface": "bare Cr₂O₃(01-12). The reacting atom is one of the top Cr atoms, chosen for its low coordination. It starts with 5 O as neighbours.", "notation": "Each energy is that of its equation's right side less the left, so it's negative where energy is released. What isn't in square brackets is a gas.", "series": [{"series": "On oxides, BCl₃ converts the oxide: a metal atom leaves with Cl ligands, and the rest of the reagent stays", "what_changes": "the surface", "here": "bare Cr₂O₃(01-12)"}, {"series": "On bare Cr₂O₃(01-12), a reagent converts the oxide: one Cr atom leaves with Cl ligands, and the rest of the reagent stays", "what_changes": "the reagent", "here": "BCl₃"}, {"series": "On bare Cr₂O₃(01-12), MCl₃ converts the oxide: one Cr atom leaves with Cl ligands, and the rest of the reagent stays", "what_changes": "the central atom M", "here": "B"}], "method": {"slab": "The slab was cut from the crystal, at r²SCAN+rVV10's lattice, as a stoichiometric and nonpolar one whose ending the learned potential PET-MAD chose. Both its sides were relaxed in r²SCAN+rVV10 before its lowest atoms were held. Its ions start in high spin, in an antiferromagnetic order. The searches for lower electronic states keep that order, and no Hubbard U is used. For this record DFT relaxed all but the 40 held atoms of the slab's 150 (Cr₆₀O₉₀), in a periodic cell of 11.22 by 11.79 Å at 86° (1.32 nm²) that is 30 Å high.", "dft": "Plane-wave PAW DFT in our DFT code, with a cutoff of 570 eV (around which the plane waves fade out), the Γ point alone, Gaussian smearing of 0.02 eV and a dipole correction. Each gas is one molecule in a box, at the same cutoff. Structures were converged on r²SCAN+rVV10's own forces, to 0.03 eV/Å unless a doubt says otherwise, by our optimiser, in which a learned potential only chooses the next point. Each energy is then a single point with a search for lower electronic states, magnetic ones included. The values in HSE06-D3(BJ), rev-vdW-DF2, RPBE and ωB97M-V are such single points on r²SCAN+rVV10's structures, and not those methods' own minima or saddles. RPBE has no dispersion term, so can put a state that dispersion binds, as it does a large adsorbed molecule, far too high.", "search": "Each changed surface was searched with the potential PET-MAD-S 1.6, learned from r²SCAN without spin, with D3(BJ) added, in 624 relaxations from random starts, short hot dynamics, ligands placed anew and hops of anions. That potential was shown Ga in place of Cr. The lowest forms were then annealed and ranked again by a second learned potential, for further starts. Only forms in which every ligand is whole and bonded to some metal atom or the new centre, and no other metal atom has moved by over 1.6 Å, were counted. Those counts include a deeper search, from new starts and with more moves of anions, for the surface with 1 B in place of its Cr atom. Molecules' shapes and spins were searched with the learned potential OrbMol-v2. DFT relaxed the lowest one or few of each, and its own lowest is given. A lower form may exist."}, "known_errors": ["This sort of step hasn't been checked against measurements on surfaces.", "A search with twice the effort and another seed led DFT to a form of one of the changed surfaces over 0.1 eV lower in 11 of 46 repeated cases (by up to 1.33 eV). Those repeats were made without any deeper search. On halides, slabs with 1.5 to 2.1 times the atoms changed 12 cases' energies by 0.076 eV on average (2.1% of their mean size), and by at most 0.22. VASP, on the same structures and where it found the same total moments, changed 26 cases' energies by 0.035 eV on average (1.3% of their mean size), and by at most 0.18. A finer k-mesh changed 24 cases' energies by 0.007 eV on average (0.2% of their mean size), and by at most 0.08.", "With two or more ligands on the atom, one search alone can miss a far lower form. ", "Molecules and crystals passed our check of the changes between like cases, against measured or tabulated enthalpies, which include the vibrations that these energies lack. r²SCAN+rVV10's mean errors, with their shares of the enthalpies' mean size, were 0.17 eV (5%) for 19 sublimations of halides, 0.10 eV (9%) for 13 gaseous dimers and adducts, 0.31 eV (33%) for 9 gas reactions that each exchange two to four F for Cl (half of it from InF₃ alone) and 0.33 eV (35%) for 4 reactions that form gaseous acetylacetonates. In the first two groups its values mostly lie above the enthalpies. On r²SCAN+rVV10's structures the four shares were 4, 8, 50 and 52% in HSE06-D3(BJ); 11, 10, 39 and 46% in rev-vdW-DF2; 43, 42, 41 and 53% in RPBE; 4, 5, 35 and 24% in ωB97M-V.", "Energies are electronic ones, extrapolated to no smearing, with no zero-point, thermal or entropy terms and no spin–orbit coupling. They hold for this slab and coverage, and the slab's size wasn't varied for this case.", "These are differences between minima. No barrier was calculated, nor any decomposition of the ligands, and each gas is the one written molecule, though some would condense or form larger ones.", "A conversion counts from the free reagent and the bare surface, so it includes the binding of all that stays. The merely adsorbed reagent may lie far lower, so a negative value doesn't show that the oxide is etched."], "values": [{"quantity": "energy of the conversion", "definition": "[the starting surface] + BCl₃ → [the surface with 1 B in place of its Cr atom] + CrCl₃", "eV": {"r²SCAN+rVV10": 1.35, "HSE06-D3(BJ)": 1.24, "rev-vdW-DF2": 1.02, "RPBE": 0.68, "ωB97M-V": 1.29}, "agreement": "The 4 methods with dispersion agree on the sign, and span 0.33 eV, or 24% of r²SCAN+rVV10's value. RPBE, without dispersion, has the same sign as r²SCAN+rVV10."}], "states": {"about": "All of these are r²SCAN+rVV10's, unless a key names another method. An atom's number is its place in the cell, and a bonded neighbour is any atom within about 1.3 times the sum of the covalent radii. Atoms' moments are Hirshfeld's. A slab's gap and edges are those of the whole thin slab at its k-points, surface states and underside included, so they aren't the material's own. Where a molecule has no bound empty level, its LUMO is a state of its box. The dipole is the whole cell's, and is positive where its positive end is on top. Numbers differ from state to state. Positions are those of the reacting atom, its ligands and their bonded neighbours, or of the atoms around a vacancy, with the vacuum along +z.", "each": [{"state": "the starting surface", "formula": "Cr₆₀O₉₀", "bonded_neighbours_Å": {"Cr60": "O133 1.88, O130 1.92, O131 1.94, O117 1.98, O127 2.04"}, "bonds_that_tie_it_to_the_surface_Å": {"Cr60": [1.88, 1.92, 1.94, 1.98, 2.04]}, "bader_charges_e": {"Cr60": 1.8}, "moments_muB": {"cell": 0.0, "Cr60": 2.66, "sizes on the other Cr": "2.56 to 2.66"}, "gap_eV": {"r²SCAN+rVV10": 1.7, "HSE06-D3(BJ)": 3.54}, "band_edges_from_the_vacuum_eV": {"r²SCAN+rVV10": {"highest_filled": -5.16, "lowest_empty": -3.45}, "HSE06-D3(BJ)": {"highest_filled": -6.39, "lowest_empty": -2.85}}, "dipole_e_Å": 0.0, "positions_Å": "Cr60 1.31 7.80 14.93; O117 2.99 8.68 14.37; O127 2.21 6.06 14.37; O130 0.54 7.76 13.18; O131 -0.12 6.57 15.38; O133 0.35 9.36 15.38"}, {"state": "BCl₃", "formula": "BCl₃", "bonded_neighbours_Å": {"B1": "Cl4 1.74, Cl3 1.74, Cl2 1.74"}, "bader_charges_e": {"B1": 2.12, "Cl4": -0.71}}, {"state": "the surface with 1 B in place of its Cr atom", "formula": "Cr₅₉BO₉₀", "other_starts_relaxed_by_dft_lie_higher_by_eV": [0.0, 0.97, 2.22, 3.62], "bonded_neighbours_Å": {"B150": "O132 1.35, O130 1.38, O129 1.47, Cr34 2.25"}, "bonds_that_tie_it_to_the_surface_Å": {"B150": [1.35, 1.38, 1.47]}, "bader_charges_e": {"B150": 2.4}, "moments_muB": {"cell": -3.0, "B150": -0.02, "sizes on the other Cr": "2.55 to 2.68"}, "gap_eV": {"r²SCAN+rVV10": 1.23, "HSE06-D3(BJ)": 2.93}, "band_edges_from_the_vacuum_eV": {"r²SCAN+rVV10": {"highest_filled": -4.98, "lowest_empty": -3.75}, "HSE06-D3(BJ)": {"highest_filled": -6.11, "lowest_empty": -3.18}}, "dipole_e_Å": -0.15, "positions_Å": "Cr34 -0.63 9.42 13.55; O129 0.55 7.79 13.36; O130 -0.05 6.76 15.37; O132 0.34 9.18 15.30; B150 0.45 7.92 14.82"}, {"state": "CrCl₃", "formula": "CrCl₃", "bonded_neighbours_Å": {"Cr1": "Cl2 2.12, Cl3 2.12, Cl4 2.12"}, "bader_charges_e": {"Cr1": 1.52, "Cl2": -0.51, "Cl3": -0.51, "Cl4": -0.51}, "moments_muB": {"molecule": 3.0, "Cr1": 2.97}, "homo_lumo_gap_eV": {"r²SCAN+rVV10": 1.6, "HSE06-D3(BJ)": 3.29}, "positions_Å": "Cr1 7.63 8.34 7.61; Cl2 9.71 8.26 7.17; Cl3 6.33 7.13 6.43; Cl4 7.06 8.74 9.61"}]}, "run_times": ["r²SCAN+rVV10 relaxation in our DFT code, with the learned potential PET-MAD choosing the steps, 6 runs (150 atoms): 341 to 835 s each on 16 vCPUs (AMD EPYC, Intel Xeon).", "r²SCAN+rVV10 single point in our DFT code, with a search for lower electronic states, 6 runs (150 atoms): 132 to 671 s each on 16 vCPUs (AMD EPYC, Intel Xeon).", "search for low forms with the learned potential PET-MAD and D3(BJ), 4 runs (150 to 152 atoms): 2,860 to 9,567 s each on 16 vCPUs (AMD EPYC, Intel Xeon).", "search for low forms with the learned potential PET-MAD and D3(BJ) (150 atoms): 2,952 s on 32 vCPUs (AMD EPYC).", "rev-vdW-DF2 single point in our DFT code, with a search for lower electronic states, 2 runs (150 atoms): 69 to 134 s each on 16 vCPUs (AMD EPYC, Intel Xeon).", "RPBE single point in our DFT code, with a search for lower electronic states, 2 runs (150 atoms): 64 to 343 s each on 16 vCPUs (AMD EPYC, Intel Xeon).", "HSE06-D3(BJ) single point in our DFT code, with a search for lower electronic states (150 atoms): 34 s on one H200.", "ωB97M-V single point in our DFT code, with a search for lower electronic states (150 atoms): 69 s on one H200.", "search for a molecule's low forms with the learned potential OrbMol-v2, 2 runs (4 atoms): 10 to 14 s each on 8 vCPUs (AMD EPYC, Intel Xeon).", "r²SCAN+rVV10 relaxation of a molecule in our DFT code, with the learned potential OrbMol-v2 choosing the steps, 2 runs (4 atoms): 14 to 467 s each on 16 vCPUs (AMD EPYC, Intel Xeon).", "r²SCAN+rVV10 single point of a molecule in our DFT code, with a search for lower electronic states, 2 runs (4 atoms): 34 to 334 s each on 8 vCPUs (AMD EPYC, Intel Xeon).", "rev-vdW-DF2 single point of a molecule in our DFT code, with a search for lower electronic states, 2 runs (4 atoms): 20 to 40 s each on 8 vCPUs (AMD EPYC).", "RPBE single point of a molecule in our DFT code, with a search for lower electronic states, 2 runs (4 atoms): 15 to 18 s each on 8 vCPUs (AMD EPYC).", "HSE06-D3(BJ) single point of a molecule in our DFT code, with a search for lower electronic states (4 atoms): 23 s on 8 vCPUs (AMD EPYC).", "ωB97M-V single point of a molecule in our DFT code, with a search for lower electronic states (4 atoms): 93 s on 8 vCPUs (AMD EPYC).", "anneals by molecular dynamics, and relaxations with a learned potential, and not DFT (150 atoms): 109 s on one shared H100.", "HSE06-D3(BJ) single point in our DFT code, with a search for lower electronic states (150 atoms): 28 s on one H100.", "ωB97M-V single point in our DFT code, with a search for lower electronic states (150 atoms): 74 s on one H100.", "HSE06-D3(BJ) single point of a molecule in our DFT code, with a search for lower electronic states (4 atoms): 74 s on 16 vCPUs (Intel Xeon).", "ωB97M-V single point of a molecule in our DFT code, with a search for lower electronic states (4 atoms): 161 s on 16 vCPUs (Intel Xeon)."]}